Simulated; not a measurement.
{"formula": "Ta3N5", "space_group": "Cmcm", "property": "the optical frequencies, with the atoms that move in each", "method": {"name": "lattice dynamics at Γ, starting from the crystal as relaxed in r²SCAN0", "program": "our DFT code", "run_in": "r²SCAN0", "as_run": ["Our DFT code calculated the vibrations at Γ by perturbation theory in r²SCAN0, for the relaxed crystal. The force constants come from a coarser k-mesh than usual, and are corrected by the change that r²SCAN shows between the two."], "in_general": "The harmonic frequencies at the zone centre of the primitive cell are calculated in the ground state's own method and magnetic order, for a metal or an insulator. They leave out the longitudinal shift, anharmonicity and the rest of the zone, so they can't show that a crystal is stable. Against 15 or more crystals' measurements, r²SCAN's and HSE06's highest frequency was typically 2 or 3% off, more if soft. Our DFT code gives the force constants, or VASP the forces on displaced atoms, from which our own scripts take them. The scripts impose the crystal's symmetry and the acoustic sum rule, and find the modes."}, "notes": ["Our DFT code calculated the vibrations at Γ by perturbation theory in r²SCAN0, for the relaxed crystal. The force constants come from a coarser k-mesh than usual, and are corrected by the change that r²SCAN shows between the two."], "structure": {"cell": {"a": 3.852, "b": 10.222, "c": 10.259}, "sites": [["Ta", "4c", 0, 0.1959, 0.25], ["Ta", "8f", 0, 0.1335, 0.5601], ["N", "4c", 0, 0.7628, 0.25], ["N", "8f", 0, 0.0469, 0.1181], ["N", "8f", 0, 0.3069, 0.0744]], "relaxed_in": "r²SCAN0", "starting_structure": "a measured one from the Crystallography Open Database"}, "values": {"lowest_optical_vibration_at_Γ_in_cm⁻¹": 92, "highest_vibration_at_Γ_without_the_longitudinal_shift_in_cm⁻¹": 930}, "notes_on_the_results": {"notes": ["Optical vibrations at Γ in cm⁻¹, each with the element that has the largest share of its kinetic energy: 92 (93% Ta), 93 (96% Ta), 93 (93% Ta), 105 (99% Ta), 106 (97% Ta), 125 (99% Ta), 128 (99% Ta), 133 (98% Ta), 146 (99% Ta), 162 (94% Ta), 177 (91% Ta), 190 (97% Ta), 194 (100% N), 207 (94% Ta), 241 (97% Ta), 256 (96% N), 281 (96% Ta), 291 (85% N), 296 (95% N), 319 (94% N), 332 (95% N), 336 (92% N), 420 (95% N), 429 (96% N), 477 (94% N), 487 (95% N), 519 (98% N), 536 (98% N), 542 (97% N), 554 (99% N), 557 (98% N), 566 (97% N), 584 (97% N), 607 (98% N), 612 (99% N), 631 (99% N), 639 (99% N), 717 (99% N), 726 (99% N), 728 (96% N), 770 (99% N), 811 (99% N), 887 (98% N), 902 (99% N), 930 (100% N). In a polar crystal these are the transverse frequencies.", "Each element's frequency in cm⁻¹, if one of its atoms moved in every primitive cell, all in step, with the other atoms held, as a root mean square over sites and directions: Ta 180 and N 583. That leaves out the forces between an atom and its own copies, the nearest 3.9 Å away, so an atom that moved alone could be far faster. The root mean square of all the frequencies at Γ, with the three acoustic ones as zero, is 474 cm⁻¹."]}, "run_times": {"this_calculation": ["Our DFT code, r²SCAN0 DFPT Γ-point phonons with their ground state (16 atoms, 24 k-points): 8.7 min on 16 vCPUs (AMD EPYC).", "Our DFT code, r²SCAN DFPT Γ-point phonons with their ground state, 2 runs (16 atoms): 57 s (24 k-points) and 1.9 min (80 k-points) on 16 vCPUs (AMD EPYC).", "Together these used 3.1 vCPU-hours."]}}